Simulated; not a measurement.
{"step": "Rh(acac)(cod)* + O* → Rh(cyclo[CH2CH2CHCHCH2CHCHCH])(acac)* + OH*", "abbreviations": {"acac": "acetylacetonate, C5H7O2", "cod": "1,5-cyclooctadiene, C8H12"}, "face": "Rh(100)", "about": "Part of a network of reactions for the thermal atomic layer deposition of Rh on itself. The slab was cut from the crystal at rev-vdW-DF2's lattice (a = 3.811 Å), and is 7.6 Å thick, with its lowest 60% of atoms held. In rev-vdW-DF2 its surface energy is 14% above that of the lowest face that was tried, (111). In rev-vdW-DF2's tests of this slab with Cl, CO and an adatom, a finer k-mesh than the energies' moved an energy of adsorption by up to 0.01 eV (0.6%), a wider cell (where the site was the same) by 0.007 eV (0.4%), and more held layers by 0.02 eV (1.1%), where the percentages are of those energies' mean size.", "method": "Plane-wave PAW DFT in our DFT code. rev-vdW-DF2 made the structures and vibrations, from starts that learned potentials proposed, and r²SCAN+rVV10, optB88-vdW and RPBE are single points on those structures. optB88-vdW is close kin to rev-vdW-DF2, so their agreement shows little, and RPBE has no dispersion, so it binds large fragments too weakly. A star marks what is adsorbed. Each fragment is alone in its cell on a clean face, where a film that grows is crowded and rough. Energies are electronic, with no zero-point energy unless they say so. The slab is Rh125, with its lowest 75 atoms held, in a cell of 1.82 nm² by 27.5 Å, with a dipole correction. Its k-mesh is 2×2 shifted for structures and 3×3 shifted for energies, which are extrapolated from a Gaussian smearing of 0.2 eV. Each energy had a search for lower electronic states. rev-vdW-DF2's also tested for a magnet, and the other methods have spin only where it found one. Wavenumbers are with the slab held still, so by the reduced mass the stretch of a bond to one of its atoms is too low, by up to about half where that atom is much the lighter. Reactants and products are each at their lowest found, and apart, from runs that aren't among those timed here. For a metal complex that any cycle doses, a whole silane, H2, O2, O3 and N2O, that is only among the forms in which it lands from the gas. Atoms count as bonded within 1.22 times the sum of their covalent radii plus 0.1 Å, and hollows of different stacking aren't told apart.", "search": "The learned potential PET-MAD began 18 scans and 40 guesses with the bonds half made, and refined the lowest, which it also tried at 24 other places. Another learned potential climbed from 32 copies of the lowest tops. DFT tried 2 of the lowest paths, and a lower one may exist. Moves between sites and conformers are taken to be faster than the step. One calculator jumped between all these structures, which is the likely cause of any warning on its trajectory's energy.", "known_errors": ["Against 15 barriers of small molecules on Ru, Rh, Ir and NiAl, derived from measurements (three are those of functionals that match molecular beams, one of them RPBE), the mean absolute error was 0.41 eV (46% of the mean size) in rev-vdW-DF2, 0.50 (55%) in r²SCAN+rVV10, 0.35 (39%) in optB88-vdW and 0.16 (18%) in RPBE. On average rev-vdW-DF2 put the 7 from the gas 0.56 eV (77%) too low, the 5 splittings on the surface 0.29 eV (31%) too low and the 3 recombinations 0.28 eV (22%) too high. In rev-vdW-DF2, 29 differences between them of over 0.2 eV (0.87 on average) were 58% off, and 86% had the right sign. So rev-vdW-DF2 missed our pass mark (0.2 eV and 25%, with differences under 50% off and 85% right in sign). RPBE met it. Trends between faces are barely tested. No measured case had a halogen, a precursor or a large ligand, or was on Mo or a silicide.", "In all 26 whole reactions that were checked against tabulated enthalpies (of metal halides, carbonyls and RuO₄), all four methods put the way from the gaseous precursor to the film too far uphill, by a mean 1.6 to 1.9 eV a molecule (47% to 57% of the mean size). Their spread doesn't show this error, and how it's shared among the steps is unknown.", "A random 162 steps were searched again on PET-MAD alone, about three times as hard and from another seed. In rev-vdW-DF2 its top was over 0.1 eV lower (about 14% of a typical barrier) in 24, and that much higher in 11. Only 10 of the lower ones were converged saddles that lead to the products, and those were at most 0.5 eV lower.", "As a test of the program alone, VASP made r²SCAN+rVV10 single points on the same structures for 1099 steps of smaller fragments without spin. Its barriers differed from our DFT code's by a mean 0.004 eV (0.6% of their mean size), and by at most 0.03."], "outcome": "The top is a saddle that was converged on DFT's forces, with a negative curvature along its mode. DFT relaxations from its two sides gave the structures before and after it. Those could stop at 0.05 eV/Å, so either may be a shelf and no true minimum.", "top_above_the_reactants_eV": {"rev-vdW-DF2": 1.25, "r²SCAN+rVV10": 1.42, "optB88-vdW": 1.21, "RPBE": 1.21, "range": "0.21 eV, 17% of their mean size (0.21 eV without RPBE)"}, "reaction_energy_eV": {"rev-vdW-DF2": -0.28, "r²SCAN+rVV10": -0.35, "optB88-vdW": -0.18, "RPBE": -0.03, "range": "0.32 eV, 152% of their mean size (0.17 eV without RPBE)", "signs": "too near zero to tell"}, "rates": {"about": "By transition-state theory, at kT/h over the highest in free energy of the top and the two sides, with no tunnelling, diffusion or count of equivalent paths. Where two fragments meet, a constant is per site, and is to be multiplied by both coverages. The adsorbate's atoms vibrate harmonically on a rigid slab, with imaginary modes and those under 50 cm⁻¹ raised to that, which understates the entropy of what is loosely bound.", "°C": [200, 300, 400], "forward": {"rev-vdW-DF2_zero_point_change_to_the_top_eV": -0.09, "rev-vdW-DF2_prefactor_over_the_top_at_300_°C_per_s": "2.8e+12", "log10_rate_constant_per_s": {"rev-vdW-DF2": [0.1, 2.3, 3.9], "r²SCAN+rVV10": [-1.7, 0.8, 2.6], "optB88-vdW": [0.6, 2.7, 4.1], "RPBE": [0.6, 2.7, 4.1], "range": [2.3, 1.9, 1.5], "range_without_RPBE": [2.3, 1.9, 1.5]}}, "backward": {"rev-vdW-DF2_zero_point_change_to_the_top_eV": -0.05, "rev-vdW-DF2_prefactor_over_the_top_at_300_°C_per_s": "9.0e+12", "log10_rate_constant_per_s": {"rev-vdW-DF2": [-2.8, 0.0, 1.9], "r²SCAN+rVV10": [-5.4, -2.2, 0.0], "optB88-vdW": [-1.4, 1.1, 2.9], "RPBE": [0.2, 2.5, 4.0], "range": [5.6, 4.7, 4.0], "range_without_RPBE": [4.0, 3.3, 2.9]}}}, "in_rev-vdW-DF2": {"apart": {"Rh(acac)(cod)*": "Rh to 4 Rh; C to 1 Rh (×3); O to 1 Rh (×2); C to 2 Rh; H to 1 Rh", "O*": "O to 4 Rh", "Rh(cyclo[CH2CH2CHCHCH2CHCHCH])(acac)*": "Rh to 4 Rh; C to 1 Rh (×3); O to 1 Rh (×2); C to 2 Rh (×2); H to 1 Rh", "OH*": "O to 2 Rh"}, "along_the_path": {"before": {"eV_against_the_top_on_the_structures_mesh": -1.18, "parting_C23–H24_Å": 1.11, "forming_H24–O36_Å": 3.08, "bonded": "Rh to 4 Rh; C to 1 Rh (×3); O to 1 Rh (×2); C to 2 Rh; H to 1 Rh; O to 4 Rh"}, "top": {"eV_against_the_top_on_the_structures_mesh": 0.0, "parting_C23–H24_Å": 1.31, "forming_H24–O36_Å": 1.26, "bonded": "Rh to 4 Rh; C to 1 Rh (×2); O to 1 Rh (×2); C to 2 Rh; O to 2 Rh"}, "after": {"eV_against_the_top_on_the_structures_mesh": -0.69, "parting_C23–H24_Å": 1.96, "forming_H24–O36_Å": 0.99, "bonded": "Rh to 4 Rh; C to 1 Rh (×3); O to 1 Rh (×2); C to 2 Rh; H to 1 Rh; O to 2 Rh"}}, "at_the_top": {"bonds_to_the_slab_Å": {"Rh1–Rh(s)": [2.67, 2.85, 2.99, 2.99], "C6–Rh(s)": [2.13], "O7–Rh(s)": [2.07], "C8–Rh(s)": [2.37, 2.43], "C10–Rh(s)": [2.15], "O15–Rh(s)": [2.03], "O36–Rh(s)": [1.96, 1.97]}, "own_bonds_Å": {"C2–C6": 1.51, "Rh1–O7": 2.19, "C6–O7": 1.36, "C6–C8": 1.46, "C8–C10": 1.45, "C10–C11": 1.51, "Rh1–O15": 2.19, "C10–O15": 1.37, "Rh1–C16": 2.14, "Rh1–C18": 2.19, "C16–C18": 1.42, "C18–C20": 1.52, "C20–C23": 1.52, "C23–H24": 1.31, "C23–C26": 1.42, "Rh1–C28": 2.12, "C26–C28": 1.44, "C28–C30": 1.54, "C16–C33": 1.51, "C30–C33": 1.53}, "bader_charge_e": -0.91, "bader_charges_e": {"Rh1": 0.54, "C2": 0.03, "C6": 0.51, "O7": -0.99, "C8": -0.12, "C10": 0.49, "C11": 0.03, "O15": -0.99, "C16": -0.07, "C18": -0.08, "C20": 0.05, "C23": -0.12, "C26": -0.09, "C28": -0.07, "C30": 0.05, "C33": 0.06, "O36": -0.83}, "work_function_eV": {"clean": 5.37, "with_it": 4.33}, "d_band_centre_of_the_bonded_atoms_when_clean_eV": -1.69, "largest_move_of_a_slab_atom_Å": 0.19, "wavenumbers_cm-1": "1151i 48 59 63 78 85 114 121 158 161 166 169 185 201 222 226 227 235 258 279 298 306 333 364 376 377 383 394 413 434 475 492 507 524 559 564 628 663 691 696 732 776 794 801 830 837 847 862 873 910 942 954 966 974 983 987 992 994 1019 1038 1068 1083 1141 1147 1148 1164 1178 1197 1208 1219 1232 1260 1266 1281 1304 1319 1339 1343 1347 1361 1381 1401 1403 1412 1414 1420 1426 1450 1456 1467 2818 2891 2893 2900 2920 2936 2943 2949 2951 2960 2971 2983 2992 3017 3021 3033 3048 3056", "structure_Å": "Rh1 0.00 0.00 2.20; C2 -3.73 -2.19 2.96; H3 -4.82 -2.09 2.91; H4 -3.46 -3.21 2.64; H5 -3.40 -2.07 4.01; C6 -3.03 -1.17 2.09; O7 -1.68 -1.39 2.03; C8 -3.58 0.18 2.06; H9 -4.60 0.23 2.46; C10 -2.89 1.46 2.09; C11 -3.48 2.57 2.93; H12 -3.12 3.55 2.57; H13 -3.14 2.46 3.98; H14 -4.57 2.55 2.91; O15 -1.53 1.56 1.99; C16 -0.21 0.52 4.27; H17 -1.10 1.16 4.32; C18 0.98 1.13 3.80; H19 0.90 2.17 3.48; C20 2.37 0.70 4.25; H21 2.30 0.22 5.24; H22 2.98 1.60 4.38; C23 3.07 -0.21 3.25; H24 3.15 0.65 2.27; H25 4.15 -0.38 3.38; C26 2.34 -1.29 2.68; H27 2.90 -1.97 2.01; C28 1.00 -1.67 3.05; H29 0.62 -2.52 2.46; C30 0.68 -1.81 4.55; H31 1.63 -1.80 5.11; H32 0.25 -2.81 4.71; C33 -0.27 -0.74 5.09; H34 -0.06 -0.52 6.15; H35 -1.31 -1.12 5.06; O36 3.12 1.63 1.48; Rh(s) -1.00 -1.27 0.08; Rh(s) -0.99 1.54 0.03; Rh(s) 1.70 -1.22 0.07; Rh(s) 1.63 1.48 0.18; Rh(s) -3.73 -1.24 0.08; Rh(s) -3.71 1.51 0.10; Rh(s) 4.46 1.49 0.06"}}, "notes": ["Whatever has over nine atoms other than H is in a wider cell than the rest. Each energy is taken against its own cell's clean slab."], "run_times": ["a search for a fragment's poses with the learned potential PET-MAD (160 atoms): 2,847 s on 16 vCPUs (AMD EPYC).", "a search for a step's saddles with the learned potential PET-MAD (161 atoms): 6,649 s on 16 vCPUs (Intel Xeon).", "rev-vdW-DF2 search for a saddle and its ends in our DFT code, with the learned potential PET-MAD choosing the steps, 2 runs (161 atoms): 884 to 2,618 s each on 16 vCPUs (AMD EPYC).", "rev-vdW-DF2 relaxation of a slab in our DFT code (125 atoms): 209 s on 16 vCPUs (Intel Xeon).", "a run of our DFT code that needed more memory, 2 runs (125 to 161 atoms): 301 to 1,071 s each on 16 vCPUs (Intel Xeon).", "rev-vdW-DF2 single point on a slab in our DFT code, with a search for lower electronic states, 2 runs (125 to 161 atoms): 544 to 957 s each on 32 vCPUs (AMD EPYC, Intel Xeon).", "r²SCAN+rVV10 single point on a slab in our DFT code, with a search for lower electronic states, 2 runs (125 to 161 atoms): 551 to 1,120 s each on 16 vCPUs (Intel Xeon).", "optB88-vdW single point on a slab in our DFT code, with a search for lower electronic states, 2 runs (125 to 161 atoms): 224 to 296 s each on 16 vCPUs (AMD EPYC).", "RPBE single point on a slab in our DFT code, with a search for lower electronic states, 2 runs (125 to 161 atoms): 101 to 396 s each on 16 vCPUs (AMD EPYC, Intel Xeon).", "rev-vdW-DF2 single point on a slab in our DFT code, with a search for lower electronic states (125 atoms): 273 s on 16 vCPUs (Intel Xeon).", "searches for saddles and their ends with a learned potential, and not DFT (161 atoms): 24 s on one shared H100.", "rev-vdW-DF2 force constants of an adsorbate by finite differences in our DFT code, 6 runs (161 atoms): 1,714 to 2,660 s each on 16 vCPUs (AMD EPYC, Intel Xeon)."]}